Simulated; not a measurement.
{"formula": "TiNb5Sb2", "space_group": "P-4m2", "property": "relaxed structure and formation energy", "method": {"name": "r²SCAN", "program": "dft", "known_error": "On compounds other than oxides and halides in our tests, it missed measured formation enthalpies by 0.06 eV per atom and volumes by 1.6% on average. Its competing phases and elements may have used any of our builds. Put on one zero, their energies agreed within 0.13 meV per atom in nine of ten, but about one magnetic run in fifty ended in another state."}, "notes": ["A learned potential took the relaxation's first steps, and DFT finished it. No distortion of lower symmetry was looked for, except any that an order of spins or orbitals brings, so the crystal may be unstable against one.", "The values with spin–orbit coupling rest on a further run, with no atom moved. All the others leave it out.", "The hull is built from a list of measured and predicted phases of these elements, in the same method. Most of those were relaxed by a learned potential and then loosely by DFT, which in a few left the potential's cell as it was.", "In our tests the cohesive energies of 22 transition metals missed by 0.4 eV per atom on average, and a compound carries its elements' errors in proportion.", "The states at the Fermi level are averaged over about 0.1 eV.", "A label such as Nb1 counts that element's sites, in the structure's order.", "The formation energy is relative to ω-Ti (lower in r²SCAN than its usual form), bcc Nb and rhombohedral Sb.", "Our list of phases has no other structure of this formula, so none was compared."], "values": {"formation_energy_eV_per_atom": -0.365, "energy_above_hull_meV_per_atom": 12, "cohesive_energy_eV_per_atom": 5.61, "band_gap_eV": 0.0, "states_at_fermi_level_per_eV_per_atom": 0.97, "unenhanced_sommerfeld_coefficient_mJ_per_K2_per_mol_of_atoms": 2.28, "density_g_per_cm3": 8.59, "volume_Å3_per_atom": 18.27, "magnetic_order": "none", "formation_energy_with_spin_orbit_eV_per_atom": -0.364, "band_gap_with_spin_orbit_eV": 0.0, "states_at_fermi_level_with_spin_orbit_per_eV_per_atom": 0.97, "dimensions_of_bonding": 3, "is_polar": false, "nearest_neighbours_Å": {"Ti–Nb": 2.62, "Nb–Nb": 2.64, "Nb–Sb": 2.92}, "neighbours": {"Ti": "10 Nb (2 at 2.62 and 8 at 3.24 Å) and 4 Sb at 2.93 Å", "Nb1": "2 Ti at 2.62 Å (180° apart), 4 Sb at 2.96 Å and 8 Nb at 3.22 Å", "Nb2": "8 Nb (2 at 2.64 and 6 at 3.18 to 3.26 Å), 4 Sb (1 at 2.92 and 3 at 2.95 Å) and 2 Ti at 3.24 Å", "Sb": "10 Nb (2 at 2.92, 6 at 2.95 and 2 at 2.96 Å) and 2 Ti at 2.93 Å [icosahedron]"}, "lowest_mixture_of_other_formulas": [{"formula": "Nb3Sb", "space_group": "Pm-3n", "share_of_atoms": 0.833, "formation_energy_eV_per_atom": -0.364, "structure_is_from": "the Materials Project"}, {"formula": "Ti3Sb", "space_group": "Pm-3n", "share_of_atoms": 0.167, "formation_energy_eV_per_atom": -0.444, "structure_is_from": "the Materials Project"}], "energy_above_that_mixture_meV_per_atom": 12}, "structure": {"cell": {"a": 5.278, "c": 5.249}, "sites": [["Ti", "1a", 0, 0, 0], ["Nb", "1d", 0, 0, 0.5], ["Nb", "4k", 0.2497, 0.5, 0.2543], ["Sb", "2g", 0, 0.5, 0.7569]], "relaxed_in": "r²SCAN", "before_relaxation": {"source": "a calculated one from the Open Quantum Materials Database", "space_group": "P-4m2", "cell": {"a": 5.306, "c": 5.261}, "sites": [["Ti", "1a", 0, 0, 0], ["Nb", "1d", 0, 0, 0.5], ["Nb", "4k", 0.2501, 0.5, 0.2525], ["Sb", "2g", 0, 0.5, 0.7546]]}}, "notes_on_the_results": {"notes": ["The relaxed crystal is itself among the listed phases, one from OQMD.", "No lower state came from starting with parallel or opposed spins."]}, "run_times": {"relaxation_and_ground_state": ["The learned potential PET-MAD, first guess at the structure, which DFT may not use (8 atoms): 11 s on 4 vCPUs (AMD EPYC).", "r²SCAN single point, 15 runs: from 10 s (8 atoms, 250 k-points, light settings) to 37 s (16 atoms, 128 k-points, spin-polarised, light settings) on 4 vCPUs (AMD EPYC), summing to 5.6 min.", "r²SCAN single point, 2 runs (16 atoms, spin-polarised, light settings): 16 s (5×5×5 k-mesh) and 21 s (128 k-points) on 16 vCPUs (AMD EPYC).", "r²SCAN relaxation (8 atoms, 250 k-points, 5 steps): 20 s on 4 vCPUs (AMD EPYC).", "r²SCAN single point with band energies (8 atoms, 320 k-points, bands at 157 k-points): 27 s on 4 vCPUs (AMD EPYC).", "r²SCAN single point with density of states (8 atoms, 128 k-points, 1,024-point k-mesh for the density of states): 18 s on 4 vCPUs (AMD EPYC).", "r²SCAN+SOC single point with density of states (8 atoms, 128 k-points, 1,024-point k-mesh for the density of states): 21 s on 16 vCPUs (AMD EPYC).", "Together these used 43 vCPU-minutes."]}}